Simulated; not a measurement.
{"formula": "La4Cu3Bi8", "space_group": "P-4m2", "property": "plasma frequency and Fermi velocity", "method": {"name": "r²SCAN+rVV10", "program": "The DFT code and BoltzTraP2 26.3.1", "known_error": "In our tests on 28 metals, its plasma frequencies missed the measured ones by 13% in the median and were mostly too high, most of all in the magnets Fe and FeSn, at 1.7 and 2.6 times the measured."}, "notes": ["BoltzTraP2 interpolated the bands from 2205 irreducible k-points. The sums over the Fermi surface are at 300 K, without spin–orbit coupling. The plasma frequency is Drude's, unscreened. All electrons are taken to have one mean free path λ, which isn't calculated. Correlations that make electrons heavier are left out."], "structure": {"cell": {"a": 4.566, "c": 20.041}, "sites": [["La", "2g", 0, 0.5, 0.1203], ["La", "2g", 0, 0.5, 0.6133], ["Cu", "1a", 0, 0, 0], ["Cu", "1b", 0.5, 0.5, 0], ["Cu", "1c", 0.5, 0.5, 0.5], ["Bi", "2e", 0, 0, 0.2519], ["Bi", "2f", 0.5, 0.5, 0.2533], ["Bi", "2g", 0, 0.5, 0.4311], ["Bi", "2g", 0, 0.5, 0.9243]], "relaxed_in": "r²SCAN+rVV10", "starting_structure": "a calculated one from the Alexandria database"}, "values": {"plasma_frequency_eV": 4.21, "rms_fermi_velocity_1e5_m_per_s": 7.26, "resistivity_times_mean_free_path_1e-16_ohm_m2": 23.6, "lowest_plasma_frequency_eV": 1.26, "highest_plasma_frequency_eV": 5.08, "resistivity_times_mean_free_path_along_best_axis_1e-16_ohm_m2": 16.5, "resistivity_times_mean_free_path_along_worst_axis_1e-16_ohm_m2": 166}, "ground_state": {"method": "r²SCAN+rVV10", "program": "dft", "energy_above_hull_meV_per_atom": 13, "magnetic_order": "none"}, "notes_on_the_results": {"notes": ["The plasma frequency is 5.08 eV in the ab plane and 1.26 along c, with a root mean square of 4.21. On their own k-mesh, these sums have 0.36 states per eV and atom at the Fermi level.", "The resistivity times λ is 16.5 × 10⁻¹⁶ Ω m² in the ab plane and 166 along c, with a harmonic mean of 23.6."]}, "run_times": {"this_property": ["r²SCAN+rVV10 single point with band energies, 13 runs (15 atoms, 100 k-points): from 18 s (bands at 30 k-points) to 2.8 min (bands at 891 k-points) on 16 vCPUs (AMD EPYC), summing to 22 min.", "BoltzTraP2, band interpolation and Boltzmann transport, 6 runs (15 atoms, 10 bands): from 5 s (30 irreducible k-points) to 44 s (2,205 irreducible k-points) on 4 vCPUs (AMD EPYC), summing to 83 s.", "Together these used 6.0 vCPU-hours."]}}